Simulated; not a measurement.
{"formula": "FeSe2", "space_group": "Pa-3", "property": "point defect", "of": {"defect": "N on Se's site"}, "method": {"name": "r²SCAN supercell at one k-point, searched from several starting structures in PBEsol, corrected for its size, and set against HSE06's band edges", "program": "VASP 6.6.1, with our DFT code for the band edges and the permittivity, our DFT code for the search for higher spins, and pydefect 0.10.1 for the correction", "known_error": "Twenty-four acceptors' levels were 0.26 eV from measured ones on average, and mostly too deep; formation energies were 0.5 eV off for Schottky and Frenkel pairs, nearly all in halides, and a like calculation of neutral oxygen vacancies was 0.8 eV off."}, "notes": ["Charges from +3 to −1 were calculated, in a supercell of 48 atoms whose images lie 10.0 Å apart. There, at one mean-value k-point, away from Γ, VASP relaxed 17 defect structures with PBEsol, and then, with r²SCAN, the best at each charge that the defect held. A relaxation stops, often at its first step in the second functional, once it is predicted to gain under 4 meV more in the first or 8 meV in the second, and that gain is counted. One that runs out of steps may have up to 50 meV left. The size correction (after Kumagai and Oba) uses a static permittivity of 21, from our DFT code's perturbation theory with r²SCAN. That functional gives this crystal a direct gap of only 0.47 eV, so the permittivity is a rough one, from a coarse k-mesh that avoids the points of high symmetry.", "The remaining notes are on the crystal's structure and ground state.", "A real form can lie above another if it is made at high pressure or temperature. DFT can also misrank two forms, as r²SCAN puts rutile above anatase, and hcp Co above bcc."], "caution": "Some of these results are doubtful; see the notes after them.", "structure": {"cell": {"a": 5.771}, "sites": [["Fe", "4a", 0, 0, 0], ["Se", "8c", 0.3775, 0.3775, 0.3775]], "relaxed_in": "r²SCAN", "starting_structure": "a calculated one from the Materials Project"}, "values": {"host_band_gap_eV": 1.58, "stable_charges": null, "transition_levels": [{"charges": "+2/+1", "above_valence_band_eV": null, "below_conduction_band_eV": null}, {"charges": "+1/0", "above_valence_band_eV": null, "below_conduction_band_eV": null}, {"charges": "0/-1", "above_valence_band_eV": 1.57, "below_conduction_band_eV": 0.01}], "formation_energy_with_fermi_level_at_valence_band_top_eV": {"+2": 1.35, "+1": null, "0": 4.16, "-1": 5.73}, "formation_energy_with_fermi_level_in_mid_gap_eV": null, "growth_for_these_energies": {"favours_the_defect": "most", "chemical_potentials_from_elements_at_0_K_eV": {"N": -1.03, "Se": 0.0}, "in_equilibrium_with": ["the phases into which the crystal would decompose, in its place", "N₂ gas at 1000 K and 1 bar", "elemental Se"]}, "unpaired_electrons": {"+2": 3, "0": 1, "-1": 0}}, "ground_state": {"method": "r²SCAN", "program": "our DFT code", "energy_above_hull_meV_per_atom": 52, "magnetic_order": "none"}, "notes_on_the_results": {"notes": ["Aligned by the mean electrostatic potential, HSE06's valence-band top lies 0.89 eV below r²SCAN's, and its conduction-band bottom 0.21 eV above r²SCAN's, whose gap is 0.48 eV with the supercell's settings. Unless it is said below, a deep level stays put while those edges move, so its depth changes by that edge's shift.", "The level (+1/0) isn't given: a further electron may well be held like the one before it, but this method can't show how deeply. Whatever that state's energy, the charges +2 and 0 cross 1.41 eV above the valence-band top and 0.18 eV below the conduction-band bottom. The charge of 0 may not be stable at all, since the state at a charge of +1 may lie lower.", "At a charge of −1, it has 1 Se at 1.94 Å and 3 Fe at 2.31 to 2.34 Å, where Se had 3 Fe at 2.40 Å and 1 Se at 2.45 Å. At a charge of 0, with one unpaired electron and 66% of the atoms' spin on one Fe, it has 3 Fe at 1.95 to 2.59 Å and 1 Se at 2.02 Å, where Se had 3 Fe at 2.40 Å and 1 Se at 2.45 Å, and lies 0.3 Å off the site. At a charge of +2, with three unpaired electrons and 80% of the atoms' spin on three Fe, it has 3 Fe at 1.87 to 2.53 Å and 1 Se at 2.04 Å, where Se had 3 Fe at 2.40 Å and 1 Se at 2.45 Å, and lies 0.4 Å off the site. At a charge of +3, with two unpaired electrons and 71% of the atoms' spin on three Fe, it has 2 Fe at 1.75 to 1.78 Å, where Se had 3 Fe at 2.40 Å and 1 Se at 2.45 Å (of which 1 Fe is now 3.10 Å away and 1 Se is now 2.69 Å away), and lies 0.7 Å off the site.", "These energies put the crystal 52 meV per atom above its competing phases of other formulas, so it is taken as level with them, which narrows the chemical potentials' range or fixes them.", "Where a closed shell's last filled and first empty orbitals lay close in energy and were at least partly localised, our DFT code relaxed it in r²SCAN both without spin and as a triplet. For the charge of +3, where they lay 0.42 eV apart, the triplet was then relaxed in VASP too, and there it lies 0.52 eV lower than the closed shell, and so takes its place. No state with opposed spins and no net moment was sought.", "This method gives each carrier all of its band edge's move from r²SCAN to HSE06, or none of it, though a carrier may really take a part. Carriers that several atoms near the defect share are given none, which may leave the calculated state too low at a charge of +3. So the energy at a charge of +3 turns on that, and isn't settled. That leaves the list of stable charges and the level (+3/+2) unsettled.", "These further numbers aren't settled. By r²SCAN's own states, at +3, +2, +1, 0 and −1, (+2/+1) lies 0.10 eV inside the conduction band.", "At a charge of +3 the last hole lies on the host, is repelled by the defect, and is bound by less than the valence-band top moves from r²SCAN to HSE06, so that charge isn't counted. There is only a bound on the energy at a charge of +1, so the levels on either side aren't settled, and nor is the energy in mid-gap. Whether a charge more positive than +2 is stable isn't known, since that turns on an energy that this method can't give.", "N₂ is taken as no richer than at 1000 K and 1 bar, and all else is at 0 K. No growth is in equilibrium with so unstable a crystal. Its own atoms' chemical potentials are on average 0.05 eV higher than those that are used, and one element's may be many times that, which would shift the formation energies, but not the levels.", "The level (0/−1) lies inside r²SCAN's own conduction band, and would leave the gap if it moved with that edge to HSE06's. The level (0/−1) lies so near the conduction-band bottom that the charge −1 may not be stable. Each charge's spin was chosen at a k-point that splits degenerate levels, and in PBEsol unless another came close there or a triplet was run as above, so a higher one may be the true one. Only the nearest neighbours are listed, so longer bonds may be left out. HSE06 may make the gap of a non-magnetic compound of Fe far too wide, as it does pyrite's by over 1 eV, so levels may lie nearer one edge or both than is given. The edges' error also passes into the formation energies of charged states, and of those with a shallow or localised carrier.", "With two or more holes, this defect may have a lower structure than the search found, since the atoms around it can then bond or move in more ways than were tried. So the values that this is likeliest to change aren't given, and the others are for the structures that were found.", "The remaining notes are on the crystal's structure and ground state.", "Another structure of this formula, a measured one (COD 9017436) in space group Pnnm, lies 31 meV per atom below the crystal.", "In r²SCAN, a gap as narrow as this crystal's is often half the real one, or less."]}, "run_times": {"this_property": ["Our DFT code, r²SCAN single point (12 atoms, 54 k-points): 8 s on 4 vCPUs (Intel Xeon).", "Our DFT code, HSE06 single point with band energies (12 atoms, 5×5×5 k-mesh, bands at 1 k-point): 2.2 min on 16 vCPUs (Intel Xeon).", "Our DFT code, r²SCAN single point with band energies (12 atoms, 5×5×5 k-mesh, bands at 4 k-points): 4 s on 4 vCPUs (AMD EPYC).", "Our DFT code, r²SCAN DFPT permittivity and Born charges with their ground state (12 atoms, 54 k-points): 4.0 min on 4 vCPUs (AMD EPYC).", "Our DFT code, r²SCAN DFPT Γ-point phonons with their ground state (12 atoms, 54 k-points): 12 min on 16 vCPUs (Intel Xeon).", "pydefect, finite-size charge corrections, 20 runs: 1 to 4 s each on 4 vCPUs, summing to 43 s.", "Our DFT code, r²SCAN relaxation of a supercell's atoms, to compare its spins, 2 runs (48 atoms, 1 k-point): 98 s (3 steps) and 7.2 min (spin-polarised, 5 steps) on 4 vCPUs (Intel Xeon).", "Its runs, timed or not, include those on the perfect crystal, and any on an element, but not those behind its hull of competing phases."]}}